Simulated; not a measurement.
{"material": "a (110) superlattice of rock-salt MgO and BeO, with 2 and 1 planes of cations in turn, stress-free", "wanted": "its permittivity, soft modes and gap, as a capacitor's dielectric", "series": ["a (hkl) superlattice of rock-salt MgO and BeO, with 2 and 1 planes of cations in turn, stress-free: the layers' plane changes", "a (110) superlattice of rock-salt MgO and BeO, stress-free: the number of planes of each changes", "a (110) superlattice of rock-salt MgO and another oxide, with 2 and 1 planes of cations in turn, stress-free: that oxide changes"], "method": "Plane-wave PAW DFT in VASP 6.6.1 (a patched build, r10), at 0 K and without spin, in a neutral periodic cell, Mg₈Be₄O₁₂. It has a cutoff of 600 eV, mostly the GW potentials, a correction for Pulay stress, and 9 k-points, moved a quarter of a step off Γ. The learned potential PET-MAD searched for distortions from 34 shaken starts, and PBEsol relaxed its lowest minimum. Each functional relaxed the atoms and the lattice itself, and went on downhill wherever a vibration at Γ was unstable, alone or with a strain, whose stiffness was taken from the learned potential. So only distortions with this cell's period were tried. PBEsol then relaxed the cell again from the lowest minimum of at least eight more searches, each four times as long as the first and from another seed. None ended in another form of this phase that was clearly lower. Lower forms may remain. Force constants are by central differences: along all 69 directions in PBEsol, and along the soft and polar ones (6 in r²SCAN+rVV10 and 6 in the LDA) in the others, with PBEsol's between the rest. Optical permittivities and Born charges are by perturbation theory, which VASP doesn't have for meta-GGAs. So each permittivity that is labelled r²SCAN+rVV10 has that functional's structure and forces, but PBEsol's optical part and Born charges on that structure. For fields of 1 MV/cm, the atoms are relaxed at fixed strain under the field's forces on their zero-field Born charges, with the symmetry that the field leaves. Gaps are on a finer mesh through Γ. A hybrid's is for the r²SCAN+rVV10 structure, as PBEsol's gap there plus the hybrid's change from it on a coarse mesh. The dielectric-dependent hybrid is PBE0 with its share of exact exchange set to 1 over PBEsol's mean optical permittivity there.", "definitions": "Permittivities are relative and at fixed strain, for one domain with classical ions at 0 K, and have no part from moving walls, hopping defects or carriers. a, b and c are the conventional axes of the ideal rock-salt structure, as this cell deforms them. Where it shears them, values along a, b and c are along the three perpendicular directions that lie nearest to them. A mean is a third of the trace. A numerical range is for every force constant being 0.1 eV/Å² stiffer or softer, and a permittivity is given as over a value where a direction that carries a dipole is too flat to resolve. The permittivity between two fields is the change in electric displacement over the change in field, each applied to the relaxed cell. An axis's soft mode is the lowest transverse vibration that gives at least a tenth of the ions' permittivity along it, or else the one that gives most. Where several give about a tenth, a slight change in the forces can change which that is. A negative frequency is an imaginary one. A polar distortion is one that allows a polarisation which the ions on their ideal sites wouldn't, and may be only a dopant's off-centring. Shifts are from the nearest ideal sites, less the anions' mean shift. Their polarisation has no part from the electrons, and includes that of the atoms that move around a dopant or vacancy, which isn't ferroelectricity. Space groups hold within 0.012 Å, and coordinations are Hoppe's effective ones. A cell's framework is the bonds of the cations on Mg's sites, up to 1.3 times each one's mean length. The cell counts as its phase while it keeps most of the ideal framework's bonds, gains few others, and keeps roughly its shape, so it may be tilted, distorted, or rebuilt around a dopant.", "known_errors": ["Against measurements, where the first method is judged by marks that were set beforehand. In these checks alone, a cell with any polar distortion counts as having a 1/ε of 0, since none of the measured crystals is ferroelectric.", "1/ε of rock-salt oxides at room temperature, in r²SCAN+rVV10, PBEsol and the LDA: 4 values are off by a mean 20%, 32% and 29%, or with signs −18%, −32% and −27% (mark 20%). That passes.", "1/ε between undoped oxides or their axes, in r²SCAN+rVV10, PBEsol and the LDA: 20 changes are off by 23%, 24% and 26% of their mean size (mark 50%); the sign is right in 20, 20 and 20 of 20 (mark 80%). That passes. Scored again afterwards, with each polar cell's own permittivity: 20 changes are off by 24%, 26% and 26% of their mean size; the sign is right in 20, 19 and 20 of 20.", "The permittivity in a field has no check against measurements for such oxides.", "Undoped oxides' soft modes at room temperature, in r²SCAN+rVV10, PBEsol and the LDA: 11 values are off by a mean 17%, 27% and 15%, or with signs −14%, −27% and −9% (mark 15%). That misses.", "Undoped oxides' lattice constants at room temperature, in r²SCAN+rVV10, PBEsol and the LDA: 12 values are off by a mean 0.2%, 0.3% and 1.2%, or with signs −0.2%, −0.3% and −1.2% (mark 0.5%). That passes.", "Undoped oxides' optical permittivity, which for the first method is PBEsol's on its structure, in r²SCAN+rVV10, PBEsol and the LDA: 7 values are off by a mean 15%, 16% and 15%, or with signs 15%, 16% and 15% (mark 10%). That misses.", "Undoped oxides' gaps, mostly optical ones, in HSE06, the dielectric-dependent hybrid, r²SCAN+rVV10, PBEsol and the LDA: 18 values are off by a mean 8%, 6%, 29%, 42% and 40%, or with signs −2.6%, 3.0%, −29%, −42% and −40% (mark 10%); 11 changes are off by 38%, 20%, 38%, 48% and 43% of their mean size (mark 50%); the sign is right in 10, 11, 10, 9 and 10 of 11 (mark 80%). That passes.", "No superlattice has a check against measurements.", "Measured films of about Mg₁₃Be₃O₁₆ have a permittivity of 18 (Lee and others), nearly twice MgO's, which this method misses: r²SCAN+rVV10 gives about 9.6, against MgO's 9.5.", "A finer k-mesh moved a soft mode's force constant by up to 0.1 eV/Å² in rutile, anatase and SrTiO₃, which is about 3% of a permittivity of 100, and 30% of one of 1,000. Equivalent axes can differ by as much. Four cases were repeated whole on finer meshes, which moved their gaps by under 1%.", "In the first 63 repeats in Quantum ESPRESSO, with other potentials, PBEsol's 1/ε differed by a median 3%. Soft crystals differed more: KTaO₃'s permittivity was about 330 here and 2,500 there, and BaO's 109 and 75.", "The learned potential slightly favours polar forms. Of the first 135 cells that were searched again from another seed, two ended lower, by 1 and 4 meV per formula unit. "], "static_permittivity_normal_to_the_layers": {"r²SCAN+rVV10": 7.48, "PBEsol": 7.83, "LDA": 7.6}, "static_permittivity_along_a_b_c": {"r²SCAN+rVV10": [8.07, 8.07, 10.4], "PBEsol": [8.52, 8.52, 11.2], "LDA": [8.33, 8.33, 10.4]}, "mean_static_permittivity": {"r²SCAN+rVV10": 8.86, "PBEsol": 9.41, "LDA": 9.01}, "principal_static_permittivities": {"r²SCAN+rVV10": [7.48, 8.21, 10.9], "PBEsol": [7.83, 8.64, 11.7], "LDA": [7.6, 8.3, 11.1]}, "optical_permittivity_along_a_b_c": {"PBEsol on the r²SCAN+rVV10 structure": [3.12, 3.12, 3.14], "PBEsol": [3.14, 3.14, 3.15], "LDA": [3.1, 3.1, 3.11]}, "normal to the layers": {"static_permittivity's_numerical_range": {"r²SCAN+rVV10": [7.45, 7.52], "PBEsol": [7.79, 7.88], "LDA": [7.56, 7.64]}, "permittivity_between_fields_of_±1_MV_per_cm": {"r²SCAN+rVV10": 7.48, "PBEsol": 7.84, "LDA": 7.6}, "polarisation_gained_in_each_field_uC_per_cm2": {"r²SCAN+rVV10": [0.57, 0.57], "PBEsol": [0.61, 0.61], "LDA": [0.58, 0.58]}, "energy_stored_in_each_field_J_per_cm3": {"r²SCAN+rVV10": [0.29, 0.29], "PBEsol": [0.3, 0.3], "LDA": [0.29, 0.29]}}, "soft_mode_along_a_b_c_per_cm": {"r²SCAN+rVV10": [407, 407, 313], "PBEsol": [390, 390, 295], "LDA": [411, 411, 300]}, "its_share_of_the_ions'_permittivity": {"r²SCAN+rVV10": [0.31, 0.31, 0.17], "PBEsol": [0.32, 0.32, 0.22], "LDA": [0.28, 0.28, 0.14]}, "the_cell's_lowest_and_highest_optical_vibration_per_cm": {"PBEsol": [142, 1045]}, "gap_eV": {"r²SCAN+rVV10": 5.5, "PBEsol": 4.48, "LDA": 4.8, "HSE06": 6.48, "dielectric-dependent hybrid": 7.94}, "dielectric-dependent_hybrid's_share_of_exact_exchange": 0.32, "space_group": {"r²SCAN+rVV10": "P2_1/m", "PBEsol": "P2_1/m", "LDA": "P2_1/m"}, "a_b_c_A": {"r²SCAN+rVV10": [4.089, 4.089, 4.304], "PBEsol": [4.106, 4.106, 4.331], "LDA": [4.064, 4.064, 4.256]}, "angles_deg": {"r²SCAN+rVV10": [92.5, 87.5, 92.4], "PBEsol": [92.5, 87.5, 92.4], "LDA": [92.3, 87.7, 92.2]}, "volume_per_formula_unit_A3": {"r²SCAN+rVV10": 17.94, "PBEsol": 18.2, "LDA": 17.53}, "mean_polar_shift_of_Mg_along_a_b_c_A": {"r²SCAN+rVV10": [0.0, 0.0, 0.0], "PBEsol": [0.0, 0.0, 0.0], "LDA": [0.0, 0.0, 0.0]}, "what_explains_them_in_r²SCAN+rVV10": {"by_element": {"Mg": {"mean_bond_A": 2.082, "shortest_bond_A": 2.034, "coordination": 5.8, "largest_shift_A": 0.11, "mean_PBEsol_born_charge_along_a_b_c_e": [1.99, 1.99, 2.03]}, "Be": {"mean_bond_A": 1.569, "shortest_bond_A": 1.557, "coordination": 3.0, "largest_shift_A": 0.9, "mean_PBEsol_born_charge_along_a_b_c_e": [1.8, 1.8, 1.66]}, "O": {"largest_shift_A": 0.31, "mean_PBEsol_born_charge_along_a_b_c_e": [-1.93, -1.93, -1.9]}}, "framework's_bonds": {"ideal": 72, "lost": 12, "new": 0}, "valence_edge": {"over_the_mean_potential_at_the_oxygen_cores_eV": 121.53, "elements'_shares": {"O": 0.98}}, "conduction_edge": {"over_the_mean_potential_at_the_oxygen_cores_eV": 127.03, "elements'_shares": {"O": 0.52, "Mg": 0.31, "Be": 0.17}}}, "changes": {"from": "rock-salt MgO, stress-free", "1000 over the mean static permittivity": {"r²SCAN+rVV10": 7.1, "PBEsol": 7.2, "LDA": 4.7, "methods_agree_on_the_sign": "yes"}, "the gap, in eV": {"r²SCAN+rVV10": -0.25, "PBEsol": -0.17, "LDA": -0.24, "HSE06": -0.18, "dielectric-dependent hybrid": -0.17, "methods_agree_on_the_sign": "yes"}}, "r²SCAN+rVV10_structure": {"cell_A": [[0.09, -0.09, 4.302], [4.171, -4.171, 0.18], [8.09, 3.919, 0.09]], "fractional_positions": {"Mg": "0.9895 0.4822 0.0031; 0.9895 0.9822 0.0031; 0.5105 0.1845 0.1635; 0.5105 0.6845 0.1635; 0.5105 0.0147 0.5031; 0.5105 0.5147 0.5031; 0.9895 0.1520 0.6635; 0.9895 0.6520 0.6635", "Be": "0.0874 0.9688 0.3333; 0.0874 0.4688 0.3333; 0.4126 0.1979 0.8333; 0.4126 0.6979 0.8333", "O": "0.5112 0.5151 0.9965; 0.9888 0.1515 0.1702; 0.5112 0.0151 0.9965; 0.4338 0.8564 0.3333; 0.9888 0.6515 0.1702; 0.5112 0.1783 0.6702; 0.9888 0.4884 0.4965; 0.9888 0.9884 0.4965; 0.4338 0.3564 0.3333; 0.0662 0.8103 0.8333; 0.0662 0.3103 0.8333; 0.5112 0.6783 0.6702"}}, "run_times": ["a search with the learned potential PET-MAD, 3 runs (8 to 24 atoms): 26 to 54 s each on 16 vCPUs (AMD EPYC).", "PBEsol relaxation in VASP, 8 runs (8 to 24 atoms): 9 to 77 s each on 16 vCPUs (AMD EPYC, Intel Xeon).", "PBEsol forces on displaced atoms in VASP, 3 runs (16 to 24 atoms): 86 to 232 s each on 16 vCPUs (AMD EPYC, Intel Xeon).", "r²SCAN+rVV10 relaxation in VASP, 3 runs (8 to 24 atoms): 57 to 439 s each on 16 vCPUs (AMD EPYC, Intel Xeon).", "PBEsol permittivity and Born charges by perturbation theory in VASP, 3 runs (16 to 24 atoms): 111 to 201 s each on 16 vCPUs (AMD EPYC, Intel Xeon).", "r²SCAN+rVV10 forces on displaced atoms in VASP, 3 runs (16 to 24 atoms): 291 to 383 s each on 16 vCPUs (AMD EPYC, Intel Xeon).", "r²SCAN+rVV10 relaxation under constant forces in VASP (24 atoms): 233 s on 16 vCPUs (Intel Xeon).", "PBEsol relaxation under constant forces in VASP (24 atoms): 84 s on 16 vCPUs (AMD EPYC).", "LDA relaxation in VASP, 3 runs (8 to 24 atoms): 5 to 123 s each on 16 vCPUs (AMD EPYC, Intel Xeon).", "LDA forces on displaced atoms in VASP, 2 runs (16 to 24 atoms): 42 to 326 s each on 16 vCPUs (AMD EPYC).", "LDA permittivity and Born charges by perturbation theory in VASP (24 atoms): 234 s on 16 vCPUs (AMD EPYC).", "LDA relaxation under constant forces in VASP (24 atoms): 86 s on 16 vCPUs (AMD EPYC).", "a search with the learned potential PET-MAD, 8 runs (24 atoms): 79 to 166 s each on 32 vCPUs (AMD EPYC, Intel Xeon).", "r²SCAN+rVV10 levels on a fine mesh in VASP (24 atoms): 245 s on 16 vCPUs (AMD EPYC).", "PBEsol levels on a fine mesh in VASP, 4 runs (8 to 24 atoms): 25 to 154 s each on 16 vCPUs (AMD EPYC, Intel Xeon).", "LDA levels on a fine mesh in VASP (24 atoms): 142 s on 16 vCPUs (AMD EPYC).", "HSE06 single point in VASP, 3 runs (8 to 24 atoms): 30 to 176 s each on 32 vCPUs (AMD EPYC).", "dielectric-dependent hybrid single point in VASP (24 atoms): 175 s on 32 vCPUs (AMD EPYC)."]}